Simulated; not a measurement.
{"formula": "Rb2LiFeF6", "space_group": "R-3m", "property": "magnetic ground state among collinear orders", "method": {"name": "r²SCAN+U (U = 2.5 eV on Fe)", "program": "dft", "known_error": "On oxides and halides with a U in our tests, it told rightly whether a magnet has a net moment or is an antiferromagnet in 158 of 184, missed measured ordered moments by 0.3 μB on average, and gave an order to 10 of 11 that really have none. Its competing phases and elements may have used one too. Put on one zero, their energies agreed within 0.13 meV per atom in nine of ten, but about one magnetic run in fifty ended in another state."}, "notes": ["The moments are spins alone, and a site's is that within a sphere whose radius is about 0.4 of its atom's shortest bond.", "A label such as Fe1 counts that element's sites, in the structure's order.", "In our tests on five chlorides and bromides, the gap in r²SCAN with a U was up to 1.5 eV too narrow. We have tested no fluoride, whose gap may be several eV too narrow."], "caution": "Some of these results are doubtful; see the notes after them.", "values": {"magnetic_order": "ferrimagnetic", "kind_of_order_is_decided_in_this_method": false, "net_moment_μB_per_formula_unit": 0.0, "site_moments_μB": {"Fe1": 4.11, "Fe2": -4.06, "F1": -0.09, "F2": 0.09}, "list_of_orders": [{"order": "spins opposed in 2/3 of the Fe1–Fe2 pairs at 5.86 Å, 2/3 of the Fe1–Fe1 pairs at 5.87 Å and 2/3 of the Fe2–Fe2 pairs at 5.87 Å", "energy_meV_per_magnetic_atom": -0.6}, {"order": "the ground state's order (spins opposed in all of the Fe1–Fe2 pairs at 5.86 Å, none of the Fe1–Fe1 pairs at 5.87 Å and none of the Fe2–Fe2 pairs at 5.87 Å)", "energy_meV_per_magnetic_atom": -0.5}, {"order": "spins opposed in half of the Fe1–Fe2 pairs at 5.86 Å, 2/3 of the Fe1–Fe1 pairs at 5.87 Å and 2/3 of the Fe2–Fe2 pairs at 5.87 Å", "energy_meV_per_magnetic_atom": -0.5}, {"order": "parallel spins", "energy_meV_per_magnetic_atom": 0}]}, "structure": {"cell": {"a": 5.869, "c": 28.662}, "sites": [["Rb", "6c", 0, 0, 0.1273], ["Rb", "6c", 0, 0, 0.2836], ["Li", "6c", 0, 0, 0.4038], ["Fe", "3a", 0, 0, 0], ["Fe", "3b", 0, 0, 0.5], ["F", "18h", 0.1502, 0.8498, 0.4585], ["F", "18h", 0.1587, 0.8413, 0.0386]], "relaxed_in": "r²SCAN+U (U = 2.5 eV on Fe)", "starting_structure": "a calculated one from the Materials Project"}, "ground_state": {"method": "r²SCAN+U", "program": "dft", "energy_above_hull_meV_per_atom": 0}, "notes_on_the_results": {"notes": ["By their coarse meshes of k-points, the list's energies can be several meV off.", "The lowest orders that were compared lie within 1 meV per magnetic atom of each other, so in this method the crystal would order only below about 10 K, if at all, unless other pairs of spins couple more strongly.", "The magnetic order is undecided, since the lowest states are too close to rank with confidence. One of them has a net moment of 5.0 μB per formula unit, and the values are for another. Its opposed Fe moments are equal, as in an antiferromagnet, and it counts as ferrimagnetic only because no symmetry relates their sites. Spins are opposed in all of the Fe1–Fe2 pairs at 5.86 Å and in none of the Fe1–Fe1 pairs at 5.87 Å.", "No state is clearly lower than this one, of those found from eight collinear starts. The list's distances and energies, per Fe, are from rougher runs with fewer k-points, on the structure relaxed from parallel spins. With the full k-points, and relaxed only where that promised a gain, this state lies 0.5 meV per Fe below parallel spins. Relaxing this order promised next to no gain, so its structure is the one to which the parallel start relaxed. The list leaves out further states, from −0.4 up."]}}